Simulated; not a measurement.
{"formula": "K2NaFeO3", "space_group": "Cmme", "property": "surface energy and band edges", "of": {"face": "(1 1 1)", "termination": "half a plane of O, with K at 0.39 Å beneath it as cut"}, "method": {"name": "r²SCAN+U (U = 2.5 eV on Fe) on a slab", "program": "dft"}, "notes": ["The cut leaves half of one plane on each side, and a face that ends in a whole plane can have very different values.", "The cut breaks 11.1 K–O (2.75 to 2.86 Å), 3.7 Na–O (2.31 Å) and 1.8 Fe–O (1.91 Å) bonds per nm², for the two new faces together.", "With a U, the d or f electrons at a face may have several states, and no other was sought.", "The slab is bare and stoichiometric. A learned potential (PET-OMat) chose its cut and starting positions, from which r²SCAN+U relaxed it.", "The remaining notes are on the crystal's structure and ground state.", "In our tests on oxides, the gap in r²SCAN with a U missed measured ones by 0.5 eV on average, and was about as often too wide as too narrow.", "r²SCAN+U can choose the wrong magnetic order, or give one to a crystal that really has none."], "values": {"surface_energy_J_per_m2": null, "ionisation_energy_eV": null, "electron_affinity_eV": null}, "structure": {"cell": {"a": 6.209, "b": 10.982, "c": 6.671}, "sites": [["K", "4a", 0.25, 0, 0], ["K", "4g", 0, 0.25, 0.3433], ["Na", "4b", 0.25, 0, 0.5], ["Fe", "4g", 0, 0.25, 0.8342], ["O", "4e", 0.25, 0.25, 0], ["O", "8m", 0, 0.1063, 0.6862]], "relaxed_in": "r²SCAN+U (U = 2.5 eV on Fe)", "starting_structure": "a calculated one from the Materials Project", "slab": {"atoms": 84, "thickness_A": 12.6, "surface_cell": {"a": 9.18, "b": 12.62, "gamma": 110.7}}}, "ground_state": {"method": "r²SCAN+U", "program": "dft", "energy_above_hull_meV_per_atom": 0, "magnetic_order": "antiferromagnetic"}, "notes_on_the_results": {"notes": ["The slab, or the cell that it's set against, may not have kept the crystal's state of spins and orbitals, since the slab has under a quarter of that cell's gap. More than 3.5 Å below the face, neighbouring atoms move 0.5 Å against each other as the slab relaxes, so it may no longer be a piece of this crystal. So its figures are unreliable, and none is given as a value."], "on_the_method": {"known_error": "None applies, since it gives no value."}}, "run_times": {"this_property": ["The learned potential PET-OMat, first guess at the structure, which DFT may not use (28 atoms): 7 s on 4 vCPUs (Intel Xeon).", "The learned potential PET-OMat, screening and relaxations of candidate slabs, 4 runs: from 1.9 min (at most 96 atoms, 1 face) to 9.7 min (at most 200 atoms, 8 faces) on 16 vCPUs (AMD EPYC), summing to 21 min.", "r²SCAN+U relaxation in a fixed cell, 7 runs (spin-polarised, cell with vacuum): from 78 s (56 atoms, 6 k-points, 5 steps) to 11 min (140 atoms, 6 k-points, 6 steps) on 16 vCPUs (Intel Xeon), summing to 32 min.", "r²SCAN+U single point, 15 runs (spin-polarised): from 13 s (28 atoms, 32 k-points) to 12 min (140 atoms, 12 k-points, cell with vacuum) on 16 vCPUs, summing to 50 min.", "r²SCAN+U single point with band energies, 3 runs (spin-polarised, cell with vacuum): from 3.0 min (84 atoms, 8 k-points, bands at 14 k-points) to 23 min (140 atoms, 12 k-points, bands at 14 k-points) on 16 vCPUs (Intel Xeon), summing to 46 min.", "r²SCAN+U single point with band energies, 2 runs (28 atoms, bands at 1 k-point, spin-polarised): 43 s (16 k-points) and 58 s (24 k-points) on 4 vCPUs (Intel Xeon).", "HSE06 single point with band energies (28 atoms, 16 k-points, bands at 2 k-points, spin-polarised): 59 s on 16 vCPUs (Intel Xeon).", "HSE06 single point, 3 runs (spin-polarised, cell with vacuum): from 4.3 min (56 atoms, 4 k-points) to 21 min (140 atoms, 2 k-points) on 16 vCPUs (Intel Xeon), summing to 41 min.", "Together these used 51 vCPU-hours.", "These runs were for 4 cuts of its faces together."]}}